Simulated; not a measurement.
{"formula": "Ni2FeGa", "space_group": "P4/mmm", "property": "Bader charges", "method": {"name": "r²SCAN, with Bader's analysis of the density", "program": "our DFT code", "known_error": "In our tests on over 100 crystals, our DFT code's and VASP's mean charges of an element differed by 0.01 e in the median, and by about 0.3 e at most, in perchlorates, where our DFT code's match a calculation with all the electrons."}, "notes": ["A Bader charge is not an oxidation state: in a salt it's usually smaller, and in an alloy it also counts how the atoms share the space.", "Our own script averages the atoms' charges, and gives any maximum of the density on a bond between two like atoms of a non-metal or metalloid to those atoms.", "Electrons between the atoms, as in an electride, count as an atom's unless the density has a maximum there.", "The remaining notes are on the crystal's structure and ground state.", "r²SCAN puts the magnetic metals Cr, Fe and Co too low in energy beside many of their compounds, so one that has been made can seem unstable, most of all where that element is among its competing phases.", "r²SCAN can give a metal moments that are too large, or that the real one lacks, and can choose the wrong order."], "caution": "The crystal's structure or ground state is in some doubt; see the notes after the results.", "values": {"mean_charges_e": {"Ni": -0.32, "Fe": 0.39, "Ga": 0.25}, "mean_basin_volumes_Å3": {"Ni": 12.0, "Fe": 10.8, "Ga": 11.9}}, "structure": {"cell": {"a": 3.698, "c": 3.412}, "sites": [["Ni", "2e", 0, 0.5, 0.5], ["Fe", "1a", 0, 0, 0], ["Ga", "1c", 0.5, 0.5, 0]], "relaxed_in": "r²SCAN", "starting_structure": "a calculated one from the Open Quantum Materials Database"}, "ground_state": {"method": "r²SCAN", "program": "our DFT code", "energy_above_hull_meV_per_atom": 50, "magnetic_order": "ferromagnetic"}, "notes_on_the_results": {"notes": ["The remaining notes are on the crystal's structure and ground state.", "Another structure of this formula, one built by analogy with a form of Ni₂MnGa, in space group I4/mmm, lies 25 meV per atom below the crystal."]}, "run_times": {"this_property": ["Our DFT code, r²SCAN single point with Bader charges (4 atoms, 4,394 k-points, spin-polarised): 2.1 min on 4 vCPUs (Intel Xeon)."]}}